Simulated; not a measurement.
{"formula": "AgZn2AlSe4", "space_group": "I-42m", "property": "point defect", "of": {"defect": "In on Zn's site"}, "method": {"name": "DD-RSH-CAM supercell at one k-point, with the atoms held where r²SCAN left them after a search in PBEsol, and corrected for its size", "program": "VASP 6.6.1, with our DFT code for the band gap and the permittivities, and pydefect 0.10.1 for the correction", "known_error": "Seventeen donors' levels were 0.19 eV from measured ones on average, but the six deeper than 0.1 eV were 0.4 off and the worst 1.7."}, "notes": ["Charges from +1 to −1 were calculated, in a supercell of 48 atoms whose images lie 10.8 Å apart. There, at one mean-value k-point, away from Γ, VASP relaxed eleven defect structures with PBEsol, and then, with r²SCAN, the best at each charge that the defect held. A relaxation stops, often at its first step in the second functional, once it is predicted to gain under 4 meV more in the first or 8 meV in the second, and that gain is counted. One that runs out of steps may have up to 50 meV left. The size correction (after Kumagai and Oba) uses a static permittivity of 9.0 to 9.3 by axis.", "VASP then ran DD-RSH-CAM on four of the defect's structures and on the perfect cell, with the atoms held. Those are the states that were stable in r²SCAN or might become so, and the hybrid hasn't tested any other charge. The valence-band top is the perfect cell's highest level, moved by r²SCAN's step from its k-point to the true top, and the gap of 2.8 eV is DD-RSH-CAM's by our DFT code. DD-RSH-CAM's share of exact exchange falls from 100% at short range to 16% at long range, which is the inverse of the crystal's electronic permittivity, and is half way between at 0.4 Å.", "Only the nearest neighbours are listed, so longer bonds may be left out.", "The remaining notes are on the crystal's structure and ground state.", "r²SCAN puts Cu's and Ag's filled d levels too high, so such a compound's gap is typically 0.6 to 1.1 eV too narrow, and can close."], "caution": "Some of these results are doubtful; see the notes after them.", "structure": {"cell": {"a": 5.813, "c": 11.202}, "sites": [["Ag", "2a", 0, 0, 0], ["Zn", "4d", 0, 0.5, 0.25], ["Al", "2b", 0, 0, 0.5], ["Se", "8i", 0.2328, 0.2328, 0.3714]], "relaxed_in": "r²SCAN", "starting_structure": "a calculated one, made by putting other elements into a structure from the Materials Project or the Crystallography Open Database and relaxing it with the learned potential PET-OMat"}, "values": {"host_band_gap_eV": 2.84, "stable_charges": [1, 0, -1], "further_charges_may_be_stable": true, "transition_levels": [{"charges": "+1/0", "above_valence_band_eV": 2.69, "below_conduction_band_eV": 0.14}, {"charges": "0/-1", "above_valence_band_eV": 2.81, "below_conduction_band_eV": 0.03}]}, "ground_state": {"method": "r²SCAN", "program": "our DFT code", "energy_above_hull_meV_per_atom": 10, "magnetic_order": "none"}, "notes_on_the_results": {"notes": ["As the Fermi level rises through the gap, the defect's charge goes from +1 to 0, then −1. (+1/0) lies 2.69 eV above the valence-band top and 0.14 eV below the conduction-band bottom. (0/−1) lies 2.81 eV above the valence-band top and 0.03 eV below the conduction-band bottom.", "Counting from the valence-band top, the study from r²SCAN's energies, in HSE06's gap of 2.2 eV, has (+1/0) at 1.92 eV. That puts (+1/0) 0.29 eV below HSE06's conduction-band bottom. That study's energy at a charge of 0 isn't plain r²SCAN's, whose self-interaction tends to spread a carrier. The trapped electron's energy is taken from its orbital, as calculated in the same structure without that carrier. Not all of that study's levels are settled.", "At a charge of +1, it has 4 Se at 2.59 Å, where Zn had 4 Se at 2.47 Å. At a charge of 0, with one unpaired electron and 41% of the atoms' spin on one In, it has 4 Se at 2.74 Å, where Zn had 4 Se at 2.47 Å. At a charge of −1, it has 4 Se at 2.78 to 3.33 Å, 1 Ag at 3.11 Å, 1 Al at 3.20 Å and 1 Zn at 3.29 Å, where Zn had 4 Se at 2.47 Å, and lies 1.1 Å off the site.", "No starting structure put a second electron into the first one's distortion, so a state with two may lie lower than any here, which would deepen its level or add one.", "The charge 0 is stable by only 0.06 eV, which is within this method's error, so it may not be stable at all. The level (0/−1) lies so near the conduction-band bottom that the charge −1 may not be stable."]}, "run_times": {"this_property": ["Our DFT code, r²SCAN DFPT permittivity and Born charges with their ground state (8 atoms, 75 k-points, 7×7×7 k-mesh for the density and further k-points of its own for the field's response): 2.0 min on 4 vCPUs (AMD EPYC).", "Our DFT code, RPA@r²SCAN dielectric matrix at one q-point with its ground state (8 atoms, 4 k-points, 789 empty bands, 150 eV screening cutoff): 9 s on 16 vCPUs (AMD EPYC).", "Our DFT code, DD-RSH-CAM single point (8 atoms, 75 k-points): 40 s on 16 vCPUs (AMD EPYC).", "Our DFT code, DD-RSH-CAM's screened stand-in single point with band energies (8 atoms, 75 k-points, bands at 3 k-points): 47 s on 16 vCPUs (AMD EPYC).", "Our DFT code, r²SCAN single point (8 atoms, 75 k-points): 8 s on 4 vCPUs (Intel Xeon Platinum 8488C).", "Our DFT code, HSE06 single point with band energies (8 atoms, 75 k-points, bands at 3 k-points): 44 s on 16 vCPUs (Intel Xeon).", "Our DFT code, r²SCAN single point with band energies (8 atoms, 5×5×5 k-mesh, bands at 4 k-points): 10 s on 4 vCPUs (Intel Xeon).", "Our DFT code, r²SCAN DFPT Γ-point phonons, permittivity and Born charges with their ground state (8 atoms, 75 k-points, 7×7×7 k-mesh for the density and further k-points of its own for the field's response): 45 s on 16 vCPUs (AMD EPYC).", "pydefect, finite-size charge corrections, 17 runs: 2 to 3 s each on 4 vCPUs (AMD EPYC), summing to 38 s.", "Its runs, timed or not, include those on the perfect crystal, and the semilocal search for the defect's structures."]}}